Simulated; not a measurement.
{"material": "amorphous SiO₂/largely crystalline HfO₂ with an oxide layer of 50% Mg and 50% Sr, at 10.9×10¹⁴ cations/cm²", "family": "thinner and thicker dipole layers between amorphous silica and largely crystalline hafnia", "design": {"dopant": "Mg", "codopant": "Sr", "share": 50, "cations": 12}, "added_cations_1e14_per_cm2": {"Mg": 5.44, "Sr": 5.44}, "method": "Learned potentials made this structure. NEP89 quenched the two films, and PET-MAD relaxed them, and then, with every mass set to 25 u, melted the middle of the stack at 5000 K, held it at 3200 K for 4.5 ps, cooled it to 1400 K in 9 ps and then to 100 K, and relaxed it. r²SCAN at 500 eV (PAW, Γ point, dipole correction) then relaxed it for up to 12 steps, towards 0.12 eV/Å. Atoms tagged 0 stayed where the potentials put them, and those tagged 2 moved as one body. The undoped stacks' and crystalline oxides' values were calculated beforehand in the DFT code, with the same PAW files. A threshold shift is the vacuum step of a blank, which is the same stack with a layer of HfO₂, less this stack's. The blank's layer has as many cations as this one. What HSE06 adds to the blank is taken from a blank with eight. No cell was tested for whether bonds still join the silica to the hafnia.", "check_against_measurements": "At this dose the method failed its check. With La, Al and Y, mean shifts from the blank were 0.37 V off, where predicting no shift gives 0.29, though the three came out in the measured order. From the stack with no layer, which wasn't the check's zero, they were 0.20 V off. The measured values were interpolated or scaled from other doses, and the other elements and quantities are unchecked at this one. Measured with Mg alone, in other stacks: −0.2 V (Ritzenthaler et al., ICICDT 2015) and −0.5 V (Sato et al., VLSI Symposium 2008), both at unknown doses. Measured with Sr alone, in other stacks: the most negative of five caps of unknown dose (Kirsch et al., Applied Physics Letters, 2008), whose shifts were 0.25 to 0.6 V in size (Sivasubramani et al., VLSI Symposium 2007).", "limits": "There is no silicon channel, gate metal or fixed charge, and the layer was put at the interface by hand. The potentials have no explicit long-range electrostatics. PET-MAD's energies favour large dipoles more than r²SCAN's do, so it probably exaggerates differences between layers. The slab's free faces can set its gap. The melt's height is fixed by an assumed volume for each oxide, which the added thickness mostly repeats.", "note": "This is one small glass. Its step scatters from glass to glass by 0.6 to 1.2 V, depending on the layer, so only the mean of many is a prediction. A state's shares are as the DFT code divides it among the atoms, and another division would give other shares.", "zero_of_the_shifts": "The blank only adds HfO₂ to HfO₂, which should shift nothing, yet its vacuum step lies 0.41 ± 0.05 V from that of the stack with no layer, for an unknown cause. So the zero of these shifts is unsure by about that much, and those from the blank were mostly more negative than the measured ones.", "threshold_shift_of_all_cells_V": {"mean": -1.234, "standard_error": 0.091, "cells": 128, "mean_from_the_stack_with_no_layer": -0.824}, "r2SCAN": {"vacuum_step_hafnia_less_silica_eV": -0.858, "slab_gap_eV": 4.149, "highest_filled_state_shares": {"O": 0.93, "Si": 0.01, "Hf": 0.0, "Sr": 0.03, "Mg": 0.03}, "lowest_empty_state_shares": {"O": 0.56, "Si": 0.04, "Hf": 0.32, "Sr": 0.04, "Mg": 0.04}, "threshold_shift_V": -1.421, "largest_force_left_eV_per_angstrom": 0.079, "dopants": {"Mg": {"effective_coordination_number": 4.38, "oxygen_bond_angstrom": 2.033, "share_of_its_oxygens_on_Si": 0.74, "share_of_its_oxygens_on_Hf": 0.3}, "Sr": {"effective_coordination_number": 5.0, "oxygen_bond_angstrom": 2.546, "share_of_its_oxygens_on_Si": 0.65, "share_of_its_oxygens_on_Hf": 0.52}}, "Si_O_Si_bridges": 36, "oxygens_on_one_Si": 24, "O_O_bonds": 0}, "structure_from_the_learned_potentials": {"cell_angstrom": [10.5, 10.5, 30.0], "elements": "O O O Si O O Si O O Si Si Si O O Si Si O Si O Si O Si Si Si O O Si O Si O O O Si Si O O Si O O Si O O Si O O O O O O O O O O Si O Si Si O O Si O O O O O O O O Si O O O O Hf Hf O O O O O O O O Hf Hf O O Hf O O O Hf O O O O Hf Hf O O O O Hf O Hf O O O Hf O Hf Hf O O O O O Hf Hf Hf O O O Hf Hf O O Hf O Hf O O O Hf O Hf O O O O Hf O Hf O O Sr O O O Mg O Sr O Mg O O O Mg O Mg Sr Sr O Mg Mg O Sr Sr", "tags": "011011110011110001000010000011011101011110111101000011001110011110001010212112212221211212111111112222111222212212111221122122111222221121122211111111111111111111111111", "positions_angstrom": [[9.99, 1.163, 5.504], [5.301, 0.776, 10.765], [1.973, 2.614, 12.435], [6.334, 0.602, 7.294], [10.271, 8.482, 9.475], [10.128, 6.258, 10.919], [8.413, 4.332, 12.127], [8.83, 8.281, 15.892], [8.33, 4.993, 7.997], [7.31, 4.896, 9.261], [8.197, 1.34, 12.465], [5.744, 7.604, 9.852], [6.386, 8.874, 10.674], [1.705, 5.943, 13.435], [10.016, 8.405, 7.885], [2.273, 7.023, 7.114], [2.165, 5.665, 6.216], [10.316, 8.89, 15.791], [5.89, 4.426, 8.58], [10.462, 2.546, 6.293], [2.137, 4.033, 8.286], [7.879, 7.685, 6.071], [2.962, 6.511, 10.222], [8.198, 4.75, 6.38], [9.816, 9.944, 7.384], [5.176, 10.099, 6.742], [4.969, 8.501, 6.964], [7.59, 0.715, 6.276], [3.001, 2.839, 13.84], [6.847, 6.437, 9.679], [8.616, 7.689, 7.508], [3.74, 4.303, 13.69], [9.166, 1.968, 17.065], [0.172, 7.74, 10.858], [2.608, 6.528, 8.639], [7.969, 4.207, 10.53], [9.007, 10.452, 6.059], [8.113, 0.84, 16.601], [2.757, 5.042, 10.813], [6.591, 10.483, 10.265], [5.916, 9.426, 14.998], [3.49, 7.952, 6.52], [5.004, 9.47, 16.362], [10.474, 8.619, 12.193], [7.896, 0.55, 11.088], [1.932, 2.808, 15.016], [8.546, 9.016, 5.307], [9.964, 1.385, 12.384], [6.987, 0.029, 8.659], [0.841, 7.789, 7.163], [8.214, 6.169, 5.537], [1.482, 3.083, 5.933], [4.453, 7.032, 10.649], [0.424, 2.644, 11.874], [6.249, 7.796, 6.226], [5.566, 3.624, 7.181], [3.213, 5.822, 14.086], [7.51, 0.663, 13.738], [2.389, 1.613, 9.236], [2.477, 4.132, 6.701], [10.492, 2.224, 7.876], [7.779, 2.886, 12.582], [5.632, 8.484, 17.453], [0.469, 3.0, 10.306], [1.896, 7.548, 10.979], [5.664, 2.043, 7.494], [4.088, 3.887, 6.553], [4.992, 8.235, 8.553], [1.261, 2.643, 8.877], [6.736, 4.058, 6.133], [4.143, 7.041, 13.639], [9.41, 3.754, 5.95], [3.473, 0.376, 22.679], [8.468, 0.229, 20.54], [2.06, 5.633, 23.164], [10.193, 0.639, 19.598], [0.588, 6.127, 17.296], [8.681, 2.134, 24.643], [8.683, 9.13, 24.645], [8.994, 3.357, 16.185], [0.945, 0.384, 22.879], [6.196, 3.885, 22.879], [0.623, 9.134, 24.69], [7.514, 4.266, 17.303], [9.977, 0.383, 24.271], [4.602, 9.27, 20.348], [2.448, 7.811, 18.726], [2.061, 9.133, 23.164], [7.383, 8.951, 21.082], [8.682, 5.635, 24.646], [9.005, 5.127, 18.656], [8.304, 3.862, 20.295], [0.139, 7.169, 19.757], [7.661, 2.063, 21.051], [0.928, 7.894, 15.129], [9.838, 9.172, 20.843], [3.369, 7.466, 20.507], [6.261, 1.662, 18.268], [8.724, 7.378, 22.686], [3.431, 9.131, 24.637], [8.725, 0.378, 22.688], [0.622, 2.134, 24.692], [0.801, 9.26, 19.439], [6.185, 2.925, 16.582], [0.713, 5.283, 19.18], [6.197, 0.386, 22.878], [3.472, 3.88, 22.681], [0.944, 3.883, 22.876], [4.724, 7.383, 24.266], [7.764, 5.648, 21.07], [7.313, 9.134, 23.171], [2.059, 2.134, 23.163], [5.066, 6.75, 19.857], [5.87, 2.133, 24.692], [7.015, 10.484, 19.109], [8.362, 2.415, 18.47], [6.504, 3.824, 19.109], [4.724, 0.382, 24.264], [9.977, 3.882, 24.27], [2.16, 7.452, 16.746], [2.25, 5.752, 20.788], [0.946, 7.382, 22.878], [6.198, 7.385, 22.88], [1.076, 2.154, 19.282], [4.724, 3.883, 24.265], [5.871, 5.633, 24.693], [2.951, 5.928, 15.72], [6.164, 8.445, 19.335], [2.207, 0.356, 18.929], [7.311, 2.134, 23.17], [3.43, 2.131, 24.634], [3.431, 5.634, 24.635], [0.624, 5.632, 24.69], [9.977, 7.382, 24.27], [4.758, 1.709, 19.604], [8.855, 7.386, 20.621], [3.474, 7.379, 22.679], [2.244, 2.038, 20.989], [10.192, 10.257, 14.95], [8.722, 3.882, 22.688], [7.312, 5.634, 23.172], [5.871, 9.135, 24.692], [3.512, 0.446, 20.506], [10.358, 3.607, 20.141], [2.134, 9.186, 21.013], [0.416, 4.641, 15.314], [2.223, 9.881, 13.402], [5.089, 0.565, 16.814], [7.926, 5.522, 13.003], [0.384, 10.262, 13.096], [0.526, 9.059, 17.292], [2.053, 0.614, 15.997], [4.191, 1.737, 13.955], [7.958, 10.008, 15.243], [7.443, 5.933, 16.392], [0.256, 1.811, 17.318], [7.994, 7.734, 18.872], [5.857, 1.621, 15.119], [3.441, 9.018, 16.182], [1.715, 7.984, 13.207], [4.186, 4.083, 20.227], [4.442, 9.902, 12.789], [10.104, 3.976, 12.446], [8.878, 6.884, 17.376], [1.044, 5.282, 11.714], [2.031, 3.843, 18.656], [6.579, 6.859, 14.407], [4.011, 2.837, 10.328]]}, "structure_after_r2SCAN": {"cell_angstrom": [10.5, 10.5, 30.0], "elements": "O O O Si O O Si O O Si Si Si O O Si Si O Si O Si O Si Si Si O O Si O Si O O O Si Si O O Si O O Si O O Si O O O O O O O O O O Si O Si Si O O Si O O O O O O O O Si O O O O Hf Hf O O O O O O O O Hf Hf O O Hf O O O Hf O O O O Hf Hf O O O O Hf O Hf O O O Hf O Hf Hf O O O O O Hf Hf Hf O O O Hf Hf O O Hf O Hf O O O Hf O Hf O O O O Hf O Hf O O Sr O O O Mg O Sr O Mg O O O Mg O Mg Sr Sr O Mg Mg O Sr Sr", "tags": "011011110011110001000010000011011101011110111101000011001110011110001010212112212221211212111111112222111222212212111221122122111222221121122211111111111111111111111111", "positions_angstrom": [[9.99, 1.163, 5.504], [5.21, 0.651, 10.699], [1.805, 2.31, 12.368], [6.334, 0.602, 7.294], [10.267, 8.452, 9.47], [10.146, 6.029, 10.586], [8.276, 4.117, 12.098], [8.418, 7.759, 15.607], [8.33, 4.993, 7.997], [7.31, 4.896, 9.261], [8.053, 1.149, 12.422], [5.714, 7.566, 9.846], [6.364, 8.81, 10.67], [1.444, 5.479, 13.266], [10.016, 8.405, 7.885], [2.273, 7.023, 7.114], [2.165, 5.665, 6.216], [9.912, 8.37, 15.563], [5.89, 4.426, 8.58], [10.462, 2.546, 6.293], [2.137, 4.033, 8.286], [7.879, 7.685, 6.071], [2.936, 6.441, 10.222], [8.198, 4.75, 6.38], [9.816, 9.944, 7.384], [5.176, 10.099, 6.742], [4.969, 8.501, 6.964], [7.59, 0.715, 6.276], [2.851, 2.413, 13.748], [6.832, 6.41, 9.714], [8.616, 7.689, 7.508], [3.559, 3.896, 13.585], [8.684, 1.444, 16.819], [0.107, 7.531, 10.76], [2.608, 6.528, 8.639], [7.887, 4.073, 10.489], [9.007, 10.452, 6.059], [7.605, 0.34, 16.344], [2.783, 4.949, 10.759], [6.529, 10.405, 10.228], [5.521, 9.093, 14.714], [3.49, 7.952, 6.52], [4.594, 8.983, 16.084], [10.268, 8.259, 12.144], [7.85, 0.467, 10.989], [1.82, 2.312, 14.949], [8.546, 9.016, 5.307], [9.82, 1.166, 12.355], [6.987, 0.029, 8.659], [0.841, 7.789, 7.163], [8.214, 6.169, 5.537], [1.482, 3.083, 5.933], [4.408, 7.04, 10.658], [0.275, 2.413, 11.822], [6.249, 7.796, 6.226], [5.566, 3.624, 7.181], [2.92, 5.377, 13.957], [7.292, 0.377, 13.581], [2.391, 1.608, 9.239], [2.477, 4.132, 6.701], [10.492, 2.224, 7.876], [7.616, 2.687, 12.548], [5.291, 7.938, 17.079], [0.44, 2.966, 10.299], [1.834, 7.427, 10.983], [5.664, 2.043, 7.494], [4.088, 3.887, 6.553], [4.992, 8.235, 8.553], [1.274, 2.638, 8.862], [6.736, 4.058, 6.133], [3.786, 6.655, 13.541], [9.41, 3.754, 5.95], [2.907, -0.238, 22.41], [7.932, -0.384, 20.284], [1.495, 5.018, 22.895], [9.661, 0.05, 19.36], [0.144, 5.581, 17.053], [8.116, 1.52, 24.375], [8.118, 8.516, 24.376], [8.555, 2.85, 15.96], [0.38, -0.231, 22.61], [5.631, 3.27, 22.61], [0.058, 8.519, 24.422], [7.047, 3.743, 17.077], [9.411, -0.232, 24.002], [4.086, 8.689, 20.041], [1.948, 7.259, 18.512], [1.496, 8.518, 22.895], [6.829, 8.333, 20.801], [8.116, 5.02, 24.377], [8.531, 4.585, 18.446], [7.797, 3.263, 20.072], [-0.376, 6.588, 19.514], [7.117, 1.455, 20.777], [0.56, 7.408, 14.926], [9.291, 8.566, 20.598], [2.888, 6.888, 20.256], [5.771, 1.141, 18.055], [8.159, 6.763, 22.418], [2.866, 8.516, 24.368], [8.159, -0.236, 22.419], [0.057, 1.519, 24.423], [0.272, 8.67, 19.217], [5.736, 2.393, 16.364], [0.213, 4.707, 18.938], [5.632, -0.229, 22.61], [2.906, 3.266, 22.412], [0.378, 3.268, 22.607], [4.159, 6.768, 23.997], [7.214, 5.047, 20.81], [6.747, 8.52, 22.903], [1.494, 1.52, 22.895], [4.557, 6.182, 19.527], [5.305, 1.519, 24.423], [6.505, 9.917, 18.834], [7.896, 1.879, 18.229], [6.012, 3.245, 18.875], [4.159, -0.232, 23.995], [9.411, 3.268, 24.001], [1.741, 6.93, 16.55], [1.738, 5.166, 20.504], [0.381, 6.768, 22.609], [5.632, 6.77, 22.612], [0.529, 1.57, 19.052], [4.159, 3.268, 23.996], [5.306, 5.018, 24.424], [2.607, 5.421, 15.585], [5.664, 7.882, 19.011], [1.69, -0.226, 18.673], [6.746, 1.52, 22.902], [2.864, 1.517, 24.366], [2.866, 5.02, 24.367], [0.059, 5.017, 24.422], [9.411, 6.768, 24.001], [4.228, 1.135, 19.358], [8.318, 6.771, 20.35], [2.908, 6.764, 22.41], [1.7, 1.432, 20.736], [9.801, 9.768, 14.771], [8.156, 3.267, 22.419], [6.746, 5.019, 22.904], [5.306, 8.521, 24.423], [2.988, -0.143, 20.238], [9.85, 3.031, 19.912], [1.615, 8.594, 20.764], [0.137, 4.042, 15.154], [1.976, 9.55, 13.392], [4.595, 0.044, 16.612], [7.797, 5.332, 12.933], [0.155, 9.919, 12.998], [0.047, 8.491, 17.09], [1.732, 0.11, 15.916], [4.051, 1.34, 13.67], [7.64, 9.538, 14.962], [6.994, 5.413, 16.181], [-0.232, 1.245, 17.068], [7.503, 7.171, 18.596], [5.624, 1.057, 14.918], [3.042, 8.468, 15.973], [1.551, 7.61, 13.16], [3.66, 3.495, 19.951], [4.13, 9.577, 12.508], [9.937, 3.733, 12.394], [8.46, 6.343, 17.123], [0.934, 4.944, 11.448], [1.493, 3.236, 18.384], [6.232, 6.501, 14.274], [4.011, 2.737, 10.482]]}, "run_times": ["melt and quench of 2 cells with the learned potential PET-MAD, 64 runs (168 atoms): 3,238 to 5,884 s each on 4 vCPUs (AMD EPYC, Intel Xeon).", "r²SCAN relaxation, 128 runs (168 atoms): 125 to 979 s each on 16 vCPUs (AMD EPYC, Intel Xeon).", "HSE06 single point, 4 runs (168 atoms): 448 to 914 s each on 16 vCPUs (AMD EPYC, Intel Xeon)."]}